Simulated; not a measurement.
{"formula": "Ag3MnF8", "space_group": "C222", "property": "relaxed structure and formation energy", "method": {"name": "r²SCAN+U (U = 1.7 eV on Mn)", "program": "dft", "known_error": "On oxides and halides with a U in our tests, it missed measured formation enthalpies by 0.03 eV per atom and volumes by 1% on average. Its competing phases and elements may have used any of our builds. Put on one zero, their energies agreed within 0.13 meV per atom in nine of ten, but about one magnetic run in fifty ended in another state."}, "notes": ["A learned potential took the relaxation's first steps, and DFT finished it. No distortion of lower symmetry was looked for, except any that an order of spins or orbitals brings, so the crystal may be unstable against one.", "The hull is built from a list of measured and predicted phases of these elements, in the same method. Most of those were relaxed by a learned potential and then loosely by DFT, which in a few left the potential's cell as it was.", "The energies of the metals with a U, and of O₂, F₂ and Cl₂, each have a shift that is fitted to measured formation enthalpies.", "In our tests on fluorides of Cr and Co, the method favoured the metal's higher valence by about 0.2 eV per metal atom, which bears on the energy above the hull.", "A label such as Ag1 counts that element's sites, in the structure's order.", "The formation energy is relative to fcc Ag, Mn's fitted energy and F₂'s fitted energy.", "r²SCAN+U can choose the wrong magnetic order, or give one to a crystal that really has none."], "caution": "Some of these results are doubtful; see the notes after them.", "structure": {"cell": {"a": 5.555, "b": 10.588, "c": 6.802}, "sites": [["Ag", "2a", 0, 0, 0], ["Ag", "4k", 0.25, 0.25, 0.7555], ["Mn", "2d", 0, 0, 0.5], ["F", "4g", 0, 0.2033, 0], ["F", "4h", 0, 0.174, 0.5], ["F", "8l", 0.2271, 0.0059, 0.6901]], "relaxed_in": "r²SCAN+U (U = 1.7 eV on Mn)", "before_relaxation": {"source": "a calculated one from the Alexandria database", "space_group": "C222", "cell": {"a": 5.497, "b": 11.277, "c": 6.602}, "sites": [["Ag", "2a", 0, 0, 0], ["Ag", "4k", 0.25, 0.25, 0.7466], ["Mn", "2d", 0, 0, 0.5], ["F", "4g", 0, 0.1931, 0], ["F", "4h", 0, 0.196, 0.5], ["F", "8l", 0.2375, 0.0127, 0.7045]]}}, "values": {"formation_energy_eV_per_atom": -1.772, "energy_above_hull_meV_per_atom": 75, "band_gap_eV": 0.0, "states_at_fermi_level_per_eV_per_atom": 0.48, "unenhanced_sommerfeld_coefficient_mJ_per_K2_per_mol_of_atoms": 1.14, "density_g_per_cm3": 4.4, "volume_Å3_per_atom": 16.67, "magnetic_order": "ferrimagnetic", "kind_of_order_is_decided_in_this_method": true, "net_moment_μB_per_formula_unit": 2.0, "dimensions_of_bonding": 3, "is_polar": false, "nearest_neighbours_Å": {"Mn–F": 1.81, "Ag–F": 2.15}, "neighbours": {"Ag1": "6 F (2 at 2.15 and 4 at 2.46 Å, the nearest two 180° apart)", "Ag2": "6 F (2 at 2.22, 2 at 2.37 and 2 at 2.63 Å)", "Mn": "6 F (4 at 1.81 and 2 at 1.84 Å) [MnF₆ octahedron]", "F1": "3 Ag (1 at 2.15 and 2 at 2.22 Å)", "F2": "1 Mn at 1.84 Å and 2 Ag at 2.37 Å", "F3": "1 Mn at 1.81 Å and 2 Ag at 2.46 and 2.63 Å"}, "shortest_distances_of_other_pairs_Å": {"Ag–Mn": 3.4, "Ag–Ag": 3.42}, "lowest_mixture_of_other_formulas": [{"formula": "Ag2MnF6", "space_group": "P4_2/mnm", "share_of_atoms": 0.75, "formation_energy_eV_per_atom": -2.002, "structure_is_from": "OQMD"}, {"formula": "AgF2", "space_group": "Pbca", "share_of_atoms": 0.25, "formation_energy_eV_per_atom": -1.342, "structure_is_from": "the Materials Project"}], "energy_above_that_mixture_meV_per_atom": 65}, "notes_on_the_results": {"notes": ["The states at the Fermi level are averaged over about 0.1 eV. Its bands overlap so little that this average may be what gives it most of them, so they and the Sommerfeld coefficient are only rough.", "In a separate calculation of its elastic constants at 0 K, a strain lowered the structure's energy, so it came out mechanically unstable. These values are for it undistorted.", "Through its 6 F, Ag1 shares edges with 4 Ag and 2 Mn. Through its 6 F, Ag2 shares edges with 2 Ag and 2 Mn, and corners with 4 Ag (Ag–F–Ag 140 to 154°). Through its 6 F, Mn shares edges with 6 Ag.", "The crystal lies 75 meV per atom above another structure of this formula, one built by analogy with a form of Cd₃MnF₈, in space group R-3. That structure has a formation energy of −1.847 eV per atom and 13.4 Å³ per atom, and is listed with 12 atoms in its primitive cell. On its own mesh of k-points, that structure's gap is zero in r²SCAN+U (a full calculation may find another magnetic order, and a gap that differs by about 1 eV).", "Occupations of the d shells' natural orbitals, out of 1 for each spin, with U = 1.7 eV on Mn: Mn, majority 0.99 × 3, 0.42 × 2 and minority 0.30, 0.28, 0.14, 0.13, 0.12.", "The electrons with a U may settle in several states, and this is the lowest that a search found in this cell.", "Any gap is under 0.05 eV, as the valence and conduction bands touch or nearly do.", "The crystal comes out as a metal with its U, which suits insulators: a U favours moments, and an order of charges or orbitals that would open a gap can be missed."]}, "run_times": {"relaxation_and_ground_state": ["The learned potential PET-OMat, first guess at the structure, which DFT may not use (12 atoms): 10 s on 4 vCPUs (AMD EPYC).", "r²SCAN+U single point, 24 runs (12 atoms, spin-polarised): from 12 s (36 k-points, light settings) to 43 s (144 k-points, light settings) on 4 vCPUs (AMD EPYC), summing to 11 min.", "r²SCAN+U single point, 19 runs (spin-polarised): from 14 s (12 atoms, 144 k-points, light settings) to 89 s (24 atoms, 224 k-points) on 16 vCPUs (AMD EPYC), summing to 11 min.", "r²SCAN+U search for the lowest filling of the orbitals, 2 runs (12 atoms, 3×3×3 k-mesh, spin-polarised, light settings): 21 to 81 s each on 4 vCPUs (AMD EPYC).", "r²SCAN+U relaxation, 2 runs (spin-polarised): 2.2 min (12 atoms, 240 k-points, 12 steps) and 4.6 min (24 atoms, 90 k-points, 15 steps) on 16 vCPUs (AMD EPYC).", "r²SCAN+U single point (12 atoms, 144 k-points, light settings): 35 s on 4 vCPUs (AMD EPYC).", "r²SCAN+U single point with band energies, 2 runs (12 atoms, 480 k-points, spin-polarised): 22 s (bands at 8 k-points) and 48 s (bands at 207 k-points) on 16 vCPUs (AMD EPYC).", "Together these used 5.8 vCPU-hours."]}}